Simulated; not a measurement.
{"formula": "Sr2ZnF6", "space_group": "P2_1/c", "property": "band gap", "method": {"name": "HSE06, without phonons or spin–orbit coupling, but for the values that name the coupling", "program": "dft"}, "values": {"band_gap_eV": 7.78, "gap_type": "direct", "valence_top_at": "Γ", "conduction_bottom_at": "Γ", "least_direct_gap_eV": 7.78, "band_gap_with_spin_orbit_eV": 7.77}, "structure": {"cell": {"a": 5.382, "b": 6.508, "c": 9, "beta": 122.34}, "sites": [["Sr", "4e", 0.281, 0.1032, 0.7403], ["Zn", "2a", 0, 0, 0], ["F", "4e", 0.128, 0.0445, 0.2481], ["F", "4e", 0.2017, 0.7148, 0.0631], ["F", "4e", 0.3653, 0.1487, 0.0508]], "relaxed_in": "r²SCAN", "starting_structure": "a calculated one from the Alexandria database"}, "ground_state": {"method": "r²SCAN", "program": "dft", "energy_above_hull_meV_per_atom": 50, "band_gap_eV": 6.12, "magnetic_order": "none"}, "notes_on_the_results": {"notes": ["The gap with spin–orbit coupling is HSE06's, less the 0.01 eV that the coupling takes from the gap in r²SCAN on this structure."], "on_the_method": {"known_error": "In our tests on 19 halides to which it gave over 6 eV, HSE06 was 2 eV narrower than the measured gap on average."}}, "run_times": {"this_property": ["HSE06 single point with band energies (18 atoms, 24 k-points, bands at 4 k-points): 16 s on 16 vCPUs (AMD EPYC).", "r²SCAN+SOC single point with band energies (18 atoms, 36 k-points, with a search for the band edges over many further k-points): 14 s on 16 vCPUs (AMD EPYC).", "Together these used 8.0 vCPU-minutes.", "Of these, the runs added for a study of the band edges with spin–orbit coupling (methods run: r²SCAN+SOC) used 3.7 vCPU-minutes.", "A calculation may also rest on runs that weren't added for it."]}}